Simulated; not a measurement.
{"formula": "Sr2Ir3CuSb4", "space_group": "P-4m2", "property": "optical response and colour of a metal", "method": {"name": "r²SCAN", "program": "dft", "known_error": "In our tests on 21 metals, its reflectance near 633 nm missed the measured one by 4 percentage points in the median, but by 19 to 28 in copper, TiN and AuAl₂, and in an earlier test by 38 in VN."}, "notes": ["The spectrum is that of independent particles, without local fields or spin–orbit coupling. The free electrons' damping isn't calculated, but taken as 0.1 eV. The transitions between bands are smeared by 0.1 eV, and their lifetimes, which would smooth peaks and dips, are left out.", "A reflectance is a flat surface's at normal incidence, and the colour is that of its mirror reflection in daylight. They and ε are means over polarisations. The film is free-standing and has that mean ε, and the sunlight is AM1.5G. The sphere is far smaller than the wavelength, and a value for a range is a mean over photon energy.", "The lowest plasmon is taken as the first energy at which ε₁ rises through zero with an ε₂ under 2, or under 5 if that zero is sharp. The strongest peak of energy loss can lie far higher. Over 8 eV ε₁ often grazes zero, so the plasmon can be many eV wide, and another zero could have counted. Its energy hasn't been tested against measurement."], "structure": {"cell": {"a": 4.634, "c": 10.397}, "sites": [["Sr", "2g", 0, 0.5, 0.2465], ["Ir", "1a", 0, 0, 0], ["Ir", "2g", 0, 0.5, 0.6197], ["Cu", "1b", 0.5, 0.5, 0], ["Sb", "1c", 0.5, 0.5, 0.5], ["Sb", "1d", 0, 0, 0.5], ["Sb", "2g", 0, 0.5, 0.8727]], "relaxed_in": "r²SCAN", "starting_structure": "a calculated one from the Alexandria database"}, "values": {"unscreened_plasma_energy_of_free_electrons_eV": 4.13, "least_unscreened_plasma_energy_over_polarisations_eV": 2.72, "polarisation_of_plasmon_and_onset": "across c", "lowest_plasmon_eV": 14.78, "interband_onset_eV": null, "reflectance_percent": {"450 nm": 37, "550 nm": 41, "633 nm": 52, "650 nm": 54}, "permittivity_at_633_nm": {"ε1": -4.1, "ε2": 9.3}, "interband_ε2": {"0.5 eV": 55, "0.75 eV": 41, "1 eV": 27, "1.25 eV": 21, "1.5 eV": 17, "2 eV": 8.6, "3 eV": 6.8, "5 eV": 8.3}, "plasmonic_quality_−ε1/ε2_at_633_nm": 0.44, "colour_CIELAB": {"L*": 71, "a*": 5, "b*": 7, "C*": 9}, "sunlight_absorbed_by_an_opaque_piece_percent": 44, "daylight_through_a_10_nm_film_percent": 46, "width_of_hyperbolic_range_eV": 0.0, "absorption_of_a_small_sphere_in_water_um2_per_um3": {"400 to 700 nm": 27, "700 to 1350 nm": 7.3}, "mean_interband_ε2_from_800_to_2500_nm": 30}, "ground_state": {"method": "r²SCAN", "program": "dft", "energy_above_hull_meV_per_atom": 62, "magnetic_order": "none"}, "notes_on_the_results": {"notes": ["The free electrons' plasma energy is 4.13 eV (4.7 across c and 2.7 along c). The plasmon is given for light polarised across c, where the crystal conducts best. That polarisation's ε₁ first rises through zero at 2.16 eV, but with an ε₂ of 8.0 that is too damped to count as a plasmon. The lowest zero that is sharp, or has little loss, is the plasmon at 14.78 eV.", "Up to 8 eV, the mean ε₂ of the transitions between bands has a local peak of 9.0 at 6.0 eV. For light polarised across c, the ε₂ of the transitions between bands is already over 1 at 0.3 eV, the lowest energy that is looked at, so no onset is given. A clear window, in which it stays under 1 just above the plasmon, is looked for only where the plasmon lies under 5 eV.", "At 633 nm, by axis, ε is −2.6 + 8.7i across c and −7.1 + 10i along c. Depending on the polarisation, it reflects 47% across c and 61% along c, a contrast of 13 points by the unrounded values.", "The absorption of a small sphere of it in water has no strong, clear peak between 0.5 and 5 eV. The sphere's plasmon needs ε₁ near −3.5 and a small ε₂.", "From 6.08 eV to 7.44 eV, ε₁ is negative for one polarisation and positive for another, and that is the widest of several such stretches. But to count as hyperbolic it has to be larger in size than ε₂ in both, and no such range is 0.05 eV wide. Within that stretch it comes nearest at 7.09 eV, where ε is −1.6 + 7.0i across c and 1.5 + 6.4i along c."]}, "run_times": {"this_property": ["r²SCAN single point with independent-particle optics (10 atoms, 294 k-points, 147-point k-mesh for the optics, 167 bands, k·p interpolation between the k-points): 1.9 min on 4 vCPUs (AMD EPYC)."]}}